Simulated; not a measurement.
{"formula": "Cd2(OH)3Cl", "space_group": "Pnma", "property": "band gap under pressure", "method": {"name": "r²SCAN, from cells of slightly less and more volume with the shape and atoms relaxed, at 0 K", "program": "dft", "known_error": "In our tests of r²SCAN on nine mostly stiff crystals without moments, the gap's dE/d ln V was on average 1.0 eV from the measured one and its dE/dP 7 meV per GPa, though a soft crystal's error per GPa can be many times that."}, "notes": ["The remaining notes are on the crystal's structure and ground state.", "The gap in r²SCAN is typically 20 to 30% too narrow, by our tests."], "caution": "Some of these results are doubtful; see the notes after them.", "values": {"gap_slope_with_pressure_meV_per_GPa": 7.3, "gap_slope_with_log_volume_eV": -0.26, "least_direct_gap_slope_with_log_volume_eV": -0.26, "hydrostatic_bulk_modulus_GPa": 36.2}, "structure": {"cell": {"a": 6.806, "b": 7.456, "c": 9.932}, "sites": [["Cd", "4a", 0, 0, 0], ["Cd", "4c", 0.1861, 0.25, 0.2632], ["O", "4c", 0.1803, 0.25, 0.0278], ["O", "8d", 0.061, 0.5526, 0.7812], ["H", "4c", 0.3092, 0.25, 0.9873], ["H", "8d", 0.079, 0.0487, 0.7219], ["Cl", "4c", 0.1908, 0.25, 0.5394]], "relaxed_in": "r²SCAN", "starting_structure": "a calculated one from the Materials Project"}, "ground_state": {"method": "r²SCAN", "program": "dft", "energy_above_hull_meV_per_atom": 0, "band_gap_eV": 2.68, "magnetic_order": "none"}, "notes_on_the_results": {"notes": ["With 2% less and more volume (steps of 0.02 in ln V), and the shape and atoms relaxed, the pressure changes by +0.75 and −0.70 GPa, which is a bulk modulus of 36.2 GPa. Each 1% of volume changes a by 0.39%, b by 0.36% and c by 0.25%.", "The r²SCAN gap changes by +5 meV when squeezed and by −5 meV when stretched, so dE/d ln V is −0.26 eV and dE/dP is 7.3 meV per GPa.", "The gap stays direct, so the least direct gap has nearly the same slope.", "A slope of under 1 eV in the volume is within the method's error, so even its sign is unsure."]}, "run_times": {"this_property": ["r²SCAN relaxation in a fixed cell, 8 runs (36 atoms, 72 k-points): from 16 s (3 steps) to 28 s (5 steps) on 16 vCPUs (AMD EPYC), summing to 2.8 min.", "r²SCAN single point with band energies, 3 runs (36 atoms, 24 k-points, bands at 33 k-points): 10 to 15 s each on 16 vCPUs (AMD EPYC), summing to 38 s.", "Together these used 54 vCPU-minutes."]}}